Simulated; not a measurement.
{"formula": "Co3O2F4", "space_group": "P-1", "property": "magnetic ordering temperature, exchange couplings and magnons", "method": {"name": "r²SCAN+U (U = 2.3 eV on Co) fit to collinear orders' energies, with a classical Monte Carlo", "program": "The DFT code and UppASD 6.0.2", "known_error": "On oxides and fluorides with a U it was mostly too low, and came within a quarter of the measured ordering temperature for 7 of 9 in our first test but only 1 of 11 in a second, where it gave 0.1 to 2 times the measured one, and it was far too high for a ferromagnetic iodide."}, "notes": ["These values belong to the calculated collinear order, which may well not be the real one, and another order would have others.", "The couplings are from the energies of collinear orders, with the relaxed crystal held. 25 runs were made, in cells of up to 36 atoms. The k-meshes have 48 to 96 points.", "The Curie–Weiss temperature is much rougher than an ordering temperature, and can have the wrong sign where couplings compete.", "A coupling's neighbours are the number of such pairs that an atom of its first site has, on average.", "With a U the couplings and magnons may still be too strong. Classical spins order too low, which can hide that in the temperature.", "An element's sites are numbered as they come in the structure.", "The remaining notes are on the crystal's structure and ground state.", "In our tests on five chlorides and bromides, the gap in r²SCAN with a U was up to 1.5 eV too narrow. We have tested no fluoride, whose gap may be several eV too narrow.", "r²SCAN+U can choose the wrong magnetic order, or give one to a crystal that really has none."], "caution": "Some of these results are doubtful; see the notes after them.", "values": {"curie_temperature_K": null, "mean_field_temperature_K": null, "curie_weiss_temperature_K": -682, "model_keeps_the_order": null, "magnon_bandwidth_meV": null, "mean_spins_with_what_they_induce_μB": {"Co1": 3.0, "Co2": 3.0, "Co3": 4.0, "Co4": 4.0}, "chief_couplings": [{"pair": "Co4–Co4", "distance_Å": 3.03, "neighbours": 1, "spins": "parallel", "J_meV": -10.6}, {"pair": "Co1–Co3", "distance_Å": 3.07, "neighbours": 2, "spins": "opposed", "J_meV": -22.4}, {"pair": "Co3–Co4", "distance_Å": 3.29, "neighbours": 1, "spins": "opposed", "J_meV": -56.0}, {"pair": "Co3–Co4", "distance_Å": 3.43, "neighbours": 1, "spins": "opposed", "J_meV": -61.0}, {"pair": "Co3–Co4", "distance_Å": 3.74, "neighbours": 1, "spins": "opposed", "J_meV": -10.2}, {"pair": "Co3–Co4", "distance_Å": 3.82, "neighbours": 1, "spins": "opposed", "J_meV": -14.1}, {"pair": "Co2–Co3", "distance_Å": 3.37, "neighbours": 2, "spins": "opposed", "J_meV": -57.5}, {"pair": "Co2–Co3", "distance_Å": 3.7, "neighbours": 2, "spins": "opposed", "J_meV": -6.9}, {"pair": "Co1–Co4", "distance_Å": 3.66, "neighbours": 2, "spins": "parallel", "J_meV": -14.9}, {"pair": "Co1–Co2", "distance_Å": 3.73, "neighbours": 2, "spins": "parallel", "J_meV": -5.5}]}, "structure": {"cell": {"a": 4.642, "b": 5.612, "c": 7.612, "alpha": 86.47, "beta": 86.93, "gamma": 87.16}, "sites": [["Co", "1a", 0, 0, 0], ["Co", "1e", 0.5, 0.5, 0], ["Co", "2i", 0.0162, 0.6491, 0.3257], ["Co", "2i", 0.4686, 0.1797, 0.3448], ["O", "2i", 0.1979, 0.3589, 0.4454], ["O", "2i", 0.1831, 0.6955, 0.115], ["F", "2i", 0.2265, 0.035, 0.7532], ["F", "2i", 0.308, 0.1919, 0.1065], ["F", "2i", 0.2988, 0.8688, 0.4377], ["F", "2i", 0.3004, 0.5539, 0.7619]], "relaxed_in": "r²SCAN+U (U = 2.3 eV on Co)", "starting_structure": "a calculated one from the Materials Project"}, "ground_state": {"method": "r²SCAN+U", "program": "dft", "energy_above_hull_meV_per_atom": 89, "magnetic_order": "ferrimagnetic", "kind_of_order_is_decided_in_this_method": false}, "notes_on_the_results": {"notes": ["They are fitted to E = −Σ J e·e over pairs of unit vectors, so a positive J favours parallel spins. There are 16 couplings, out to 3.8 Å, which take in those of longer bonds. Of the couplings, 6 are too small to tell from none, and taken as none. The fit misses the energies by 3.1 meV per spin, where those energies span 160 meV per spin. With only 8 of the couplings it misses by 7.6, so the others may be standing in for something else, and the results are rough.", "All of one atom's couplings add up to: Co1 +4.10, Co2 +118, Co3 +228, Co4 +116 meV. In such a sum each counts as positive where it favours this order. In the model, parallel spins lie 152 meV per spin above this order, with the structure held.", "Cooled in UppASD, the model ends in a spiral or canted state, 1.8 meV per spin below this order. That gain is 2.6% of the cooled state's energy. In that state the Co1–Co3 pairs at 3.07 Å that are opposed in this order have a mean cosine of −0.48, and the Co1–Co4 pairs at 3.66 Å that are parallel in this order have a mean cosine of −0.29. The gain is under twice what the fit misses its own energies by, so it doesn't show which state is really lower.", "In a classical Monte Carlo (UppASD) the cooled state orders at 282 K, against 637 K in mean field. Since that state isn't the collinear order that was calculated, neither of its temperatures is given as a value. In a ferrimagnet the Curie–Weiss temperature describes only the susceptibility far above the transition, and says little about the transition itself.", "With the same couplings, quantum spins that all had one S would have mean-field and Curie–Weiss temperatures (S + 1)/S times as large as these classical ones. But the model's moments differ in size, and if the real spins do too, no such factor holds.", "The remaining notes are on the crystal's structure and ground state.", "Another structure of this formula, one from the Materials Project in space group Pmn2_1, lies 11 meV per atom below the crystal."]}, "run_times": {"this_property": ["r²SCAN+U single point, 25 runs (spin-polarised): from 15 s (18 atoms, 96 k-points) to 7.5 min (36 atoms, 48 k-points) on 16 vCPUs, summing to 44 min.", "UppASD, classical Heisenberg Monte Carlo temperature scan with the model's ground state (6 spins and 19 couplings per cell, supercells of some thousands of spins): 25 s on 16 vCPUs (AMD EPYC).", "Together these used 12 vCPU-hours."]}}